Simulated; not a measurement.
{"formula": "YSc2Mg6", "space_group": "P6/mmm", "property": "electric field gradients and quadrupole couplings", "method": {"name": "r²SCAN", "program": "dft", "known_error": "In our tests on 74 crystals, 83 quadrupole couplings of various elements lay typically 10% from the measured ones, and within 25% four times in five, though small ones can be far off."}, "notes": ["The gradients are for atoms at rest. Vzz is the tensor's principal value of largest size. A coupling is the size of eQVzz/h, for the isotope's tabulated quadrupole moment Q (Stone, IAEA, INDC(NDS)-0833, 2021)."], "caution": "Some of these results are doubtful; see the notes after them.", "structure": {"cell": {"a": 8.855, "c": 3.221}, "sites": [["Y", "1a", 0, 0, 0], ["Sc", "2c", "1/3", "2/3", 0], ["Mg", "6k", 0.3381, 0, 0.5]], "relaxed_in": "r²SCAN", "starting_structure": "a calculated one from the Alexandria database"}, "values": {"sites": {"Y": {"Vzz_1e21_V_per_m2": 5.25, "asymmetry": 0.0}, "Sc": {"Vzz_1e21_V_per_m2": -2.95, "asymmetry": 0.0, "Vzz_axis": "along c (towards a neighbouring Sc)", "isotope": "45Sc", "quadrupole_coupling_size_MHz": 15.7, "highest_NQR_line_MHz": 3.37}, "Mg": {"Vzz_1e21_V_per_m2": 1.31, "asymmetry": 0.01, "isotope": "25Mg", "quadrupole_coupling_size_MHz": 6.32, "highest_NQR_line_MHz": 1.9}}}, "ground_state": {"method": "r²SCAN", "program": "dft", "energy_above_hull_meV_per_atom": 40, "magnetic_order": "none"}, "notes_on_the_results": {"notes": ["At Y and Mg, a coarser mesh of k-points may change the gradient by up to a quarter, or by 0.04 × 10²¹ V/m² where it is small."]}, "run_times": {"this_property": ["r²SCAN single point with electric field gradients (9 atoms, 2,500 k-points): 10 s on 16 vCPUs (AMD EPYC).", "r²SCAN single point with electric field gradients (9 atoms, 1,280 k-points): 20 s on 4 vCPUs (AMD EPYC).", "Together these used 4.0 vCPU-minutes."]}}